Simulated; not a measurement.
{"formula": "Ce3Ni2Si8", "space_group": "Cmmm", "property": "a calculation that gave no result", "of": {"calculation": "magnetocrystalline anisotropy", "settings": {"functional": "r2SCAN", "self-consistent": false}}, "method": {"name": "magnetocrystalline anisotropy, for the crystal as relaxed in r²SCAN", "program": "dft"}, "notes": ["The remaining notes are on the crystal's structure and ground state.", "r²SCAN leaves the 4f electron of trivalent Ce at the Fermi level, which can make an insulator a metal. A partly filled 4f shell has several states in r²SCAN, and a calculation can end in one that is up to 0.1 eV per atom above the lowest.", "r²SCAN can give a metal moments that are too large, or that the real one lacks, and can choose the wrong order."], "structure": {"cell": {"a": 4.16, "b": 25.699, "c": 4.246}, "sites": [["Ce", "2a", 0, 0, 0], ["Ce", "4j", 0, 0.3134, 0.5], ["Ni", "4i", 0, 0.1321, 0], ["Si", "4i", 0, 0.2237, 0], ["Si", "4i", 0, 0.4053, 0], ["Si", "4j", 0, 0.0957, 0.5], ["Si", "4j", 0, 0.4539, 0.5]], "relaxed_in": "r²SCAN", "starting_structure": "a measured one from the Crystallography Open Database"}, "ground_state": {"method": "r²SCAN", "program": "dft", "energy_above_hull_meV_per_atom": 55, "magnetic_order": "antiferromagnetic"}, "notes_on_the_results": {"notes": ["The anisotropy is not settled, since the spins' response to spin–orbit coupling could not be solved."]}, "run_times": {"this_calculation": ["r²SCAN single point with force-theorem magnetic anisotropy, stopped by an error (26 atoms, 135 k-points, spin-polarised): 13 min on 16 vCPUs (Intel Xeon)."]}}